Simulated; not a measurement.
{"formula": "PtAlSe4", "space_group": "P2/m", "property": "plasma frequency and Fermi velocity", "method": {"name": "r²SCAN+rVV10", "program": "The DFT code and BoltzTraP2 26.3.1", "known_error": "In our tests on 28 metals, its plasma frequencies missed the measured ones by 13% in the median and were mostly too high, most of all in the magnets Fe and FeSn, at 1.7 and 2.6 times the measured."}, "notes": ["BoltzTraP2 interpolated the bands from 1098 irreducible k-points. The sums over the Fermi surface are at 300 K, without spin–orbit coupling. The plasma frequency is Drude's, unscreened. All electrons are taken to have one mean free path λ, which isn't calculated. Correlations that make electrons heavier are left out."], "caution": "Some of these results are doubtful; see the notes after them.", "structure": {"cell": {"a": 6.226, "b": 3.811, "c": 6.443, "beta": 121.41}, "sites": [["Pt", "1a", 0, 0, 0], ["Al", "1e", 0.5, 0.5, 0], ["Se", "2m", 0.4686, 0, 0.2465], ["Se", "2n", 0.0272, 0.5, 0.7599]], "relaxed_in": "r²SCAN+rVV10", "starting_structure": "a calculated one from the Alexandria database"}, "values": {"plasma_frequency_eV": 3.35, "rms_fermi_velocity_1e5_m_per_s": 7.47, "resistivity_times_mean_free_path_1e-16_ohm_m2": 33.6, "lowest_plasma_frequency_eV": 0.98, "highest_plasma_frequency_eV": 5.6, "resistivity_times_mean_free_path_along_best_axis_1e-16_ohm_m2": 12.3, "resistivity_times_mean_free_path_along_worst_axis_1e-16_ohm_m2": 290}, "ground_state": {"method": "r²SCAN+rVV10", "program": "dft", "energy_above_hull_meV_per_atom": 63, "magnetic_order": "none"}, "notes_on_the_results": {"notes": ["The plasma frequency is 5.60 eV along c, 1.13 normal to the bc plane and 0.98 along b, with a root mean square of 3.35. On their own k-mesh, these sums have 0.17 states per eV and atom at the Fermi level.", "The resistivity times λ is 12.3 × 10⁻¹⁶ Ω m² along c, 224 normal to the bc plane and 290 along b, with a harmonic mean of 33.6.", "Its free electrons move almost only along one direction. Such a metal often opens a gap by a Peierls distortion, which needs a larger cell or less symmetry than the relaxation allows."]}, "run_times": {"this_property": ["r²SCAN+rVV10 single point with band energies, 5 runs (6 atoms, 320 k-points): from 8 s (bands at 460 k-points) to 15 s (bands at 1,098 k-points) on 16 vCPUs (AMD EPYC), summing to 58 s.", "BoltzTraP2, band interpolation and Boltzmann transport, 3 runs (6 atoms, 3 bands): from 4 s (160 irreducible k-points) to 8 s (1,098 irreducible k-points) on 4 vCPUs (AMD EPYC), summing to 17 s.", "Together these used 17 vCPU-minutes."]}}